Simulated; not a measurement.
{"formula": "Mg2FeH6", "space_group": "Fm-3m", "property": "Bader charges", "method": {"name": "r²SCAN, with Bader's analysis of the density", "program": "our DFT code", "known_error": "In our tests on over 100 crystals, our DFT code's and VASP's mean charges of an element differed by 0.01 e in the median, and by about 0.3 e at most, in perchlorates, where our DFT code's match a calculation with all the electrons."}, "notes": ["A Bader charge is not an oxidation state: in a salt it's usually smaller, and in an alloy it also counts how the atoms share the space.", "Our own script averages the atoms' charges, and gives any maximum of the density on a bond between two like atoms of a non-metal or metalloid to those atoms.", "The remaining notes are on the crystal's structure and ground state.", "The gap in r²SCAN is typically 20 to 30% too narrow, by our tests."], "values": {"mean_charges_e": {"Mg": 1.7, "Fe": 0.04, "H": -0.57}, "mean_basin_volumes_Å3": {"Mg": 5.4, "Fe": 11.5, "H": 7.0}}, "structure": {"cell": {"a": 6.359}, "sites": [["Mg", "8c", 0.25, 0.25, 0.25], ["Fe", "4a", 0, 0, 0], ["H", "24e", 0.243, 0, 0]], "relaxed_in": "r²SCAN", "starting_structure": "a measured one, of the deuterated compound, from the Crystallography Open Database"}, "ground_state": {"method": "r²SCAN", "program": "our DFT code", "energy_above_hull_meV_per_atom": 0, "magnetic_order": "none"}, "run_times": {"this_property": ["Our DFT code, r²SCAN single point with Bader charges (9 atoms, 9×9×9 k-mesh): 6 s on 4 vCPUs (AMD EPYC)."]}}